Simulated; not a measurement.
{"formula": "CaAgP", "space_group": "P-62m", "property": "point defect", "of": {"defect": "Ag on Ca's site"}, "method": {"name": "HSE06 supercell at one k-point, with the atoms held where r²SCAN left them after a search in PBEsol, and corrected for its size", "program": "VASP 6.6.1, with our DFT code for the band gap and the permittivities, and pydefect 0.10.1 for the correction", "known_error": "This sort of defect wasn't checked systematically, but donors' levels deeper than 0.1 eV were 0.3 eV from measured ones on average, and anion vacancies' 0.5 eV; those tests had no host whose gap r²SCAN closes."}, "notes": ["Charges from +1 to −3 were calculated, in a supercell of 54 atoms whose images lie 10.9 Å apart. There, at one mean-value k-point, away from Γ, VASP relaxed 17 defect structures with PBEsol, and then, with r²SCAN, the best at each charge that the defect held. A relaxation stops, often at its first step in the second functional, once it is predicted to gain under 4 meV more in the first or 8 meV in the second, and that gain is counted. One that runs out of steps may have up to 50 meV left. The size correction (after Kumagai and Oba) uses a static permittivity of 18 to 25 by axis, from our DFT code's perturbation theory with r²SCAN. That functional gives this crystal next to no gap, so the permittivity is a rough one, from a coarse k-mesh that avoids the points of high symmetry.", "Where Ag has a partly filled d or f shell, its levels are less sure, since its structures and spins come from semilocal functionals, and a hybrid too can misplace such a shell.", "A shallow level's depth isn't the hybrid's own, since the model takes its mass and permittivity from the study in r²SCAN."], "caution": "Some of these results are doubtful; see the notes after them.", "values": {"host_band_gap_eV": 0.15, "stable_charges": [0, -1], "transition_levels": [{"charges": "0/-1", "above_valence_band_eV": 0.02, "below_conduction_band_eV": 0.13, "kind": "shallow acceptor"}]}, "structure": {"cell": {"a": 7.031, "c": 4.184}, "sites": [["Ca", "3f", 0.4119, 0, 0], ["Ag", "3g", 0.7482, 0, 0.5], ["P", "1a", 0, 0, 0], ["P", "2d", "1/3", "2/3", 0.5]], "relaxed_in": "r²SCAN", "starting_structure": "a measured one from the Crystallography Open Database"}, "ground_state": {"method": "r²SCAN", "program": "our DFT code", "energy_above_hull_meV_per_atom": 0, "magnetic_order": "none"}, "notes_on_the_results": {"notes": ["VASP then ran HSE06 on two of the defect's structures and on the perfect cell, with the atoms held. Those are the states that were stable in r²SCAN or might become so, with any other spin that lay lowest in PBEsol but that neither of the two could hold, and the hybrid hasn't tested any other charge. The valence-band top is the perfect cell's highest level, moved by r²SCAN's step from its k-point to the true top, and the gap of 0.2 eV is HSE06's by our DFT code.", "As the Fermi level rises through the gap, the defect's charge goes from 0 to −1. (0/−1) is shallow: no deeper state of its hole was found, and a hydrogen-like model with a calculated band mass of 0.68 free-electron masses binds it by roughly 0.023 eV. No positive state was found to be stable in the gap.", "Counting from the valence-band top, the study from r²SCAN's energies, in the same gap, has (0/−1) shallow, about 0.023 eV from the valence-band top by a hydrogen-like model.", "At a charge of −1, it has 3 P at 2.72 to 2.79 Å, 6 Ag at 2.96 to 3.33 Å and 1 Ca at 3.17 Å, where Ca had 5 P at 2.90 to 2.98 Å and 6 Ag at 3.16 to 3.28 Å (of which 2 P are now 3.40 Å away), and lies 0.5 Å off the site.", "In HSE06 some of the charge is in a band at a charge of 0, so that state is left out.", "These further numbers aren't settled. A state at a charge of 0 isn't counted, since some of the charge is in a band. If it is counted, then by HSE06's own states, at 0 and −1, (0/−1) lies 0.28 eV inside the valence band. The energy of so spread a hole depends on the cell. At its one k-point, the perfect crystal's highest filled level lies 0.55 eV below the valence-band top, and the hole gains up to 0.12 eV by exchange with itself.", "With so narrow a gap in r²SCAN the bands are far from parabolic, so the band mass is rough, and so is a shallow level's depth. Only the nearest neighbours are listed, so longer bonds may be left out.", "In r²SCAN the crystal's bands meet or nearly do, so its step to the valence-band top is rough.", "The remaining notes are on the crystal's structure and ground state.", "The ground state's bands, in r²SCAN, touch or overlap only slightly, and that functional can close a real gap."]}, "run_times": {"this_property": ["Our DFT code, r²SCAN single point (9 atoms, 96 k-points): 9 s on 4 vCPUs (AMD EPYC).", "Our DFT code, HSE06 single point with band energies, 3 runs (9 atoms, 112 k-points): from 54 s (bands at 1 k-point) to 71 s (bands at 3 k-points) on 16 vCPUs (AMD EPYC), summing to 3.1 min.", "Our DFT code, r²SCAN single point with band energies (9 atoms, 112 k-points, bands at 4 k-points): 10 s on 4 vCPUs (AMD EPYC).", "Our DFT code, r²SCAN DFPT permittivity and Born charges with their ground state (9 atoms, 54 k-points): 4.7 min on 4 vCPUs (AMD EPYC).", "Our DFT code, r²SCAN DFPT Γ-point phonons with their ground state (9 atoms, 54 k-points): 16 min on 4 vCPUs (AMD EPYC).", "pydefect, finite-size charge corrections, 16 runs: 2 to 3 s each on 4 vCPUs (AMD EPYC), summing to 44 s.", "Its runs, timed or not, include those on the perfect crystal, and the semilocal search for the defect's structures."]}}